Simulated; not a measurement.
{"formula": "Ba3Ta2Se9", "space_group": "P2_1/c", "property": "relaxed structure and formation energy", "method": {"name": "r²SCAN+rVV10", "program": "dft", "known_error": "On compounds with a large volume per atom in our tests, it missed measured formation enthalpies by 0.06 eV per atom and volumes by 1.7% on average. Its competing phases and elements may have used any of our builds. Put on one zero, their energies agreed within 0.13 meV per atom in nine of ten, but about one magnetic run in fifty ended in another state."}, "notes": ["The values with spin–orbit coupling rest on a further run, with no atom moved. All the others leave it out.", "The hull is built from a list of measured and predicted phases of these elements, in the same method. Most of those were relaxed by a learned potential and then loosely by DFT, which in a few left the potential's cell as it was.", "In our tests the cohesive energies of 22 transition metals missed by 0.4 eV per atom on average, and a compound carries its elements' errors in proportion.", "A label such as Ba1 counts that element's sites, in the structure's order.", "The formation energy is relative to bcc Ba, bcc Ta and trigonal Se.", "Our list of phases has no other structure of this formula, so none was compared.", "The gap in r²SCAN+rVV10 is typically 20 to 30% too narrow, by our tests."], "values": {"formation_energy_eV_per_atom": -1.513, "energy_above_hull_meV_per_atom": 0, "cohesive_energy_eV_per_atom": 4.92, "band_gap_eV": 1.51, "gap_is_direct": true, "least_direct_gap_eV": 1.51, "density_g_per_cm3": 6.19, "volume_Å3_per_atom": 28.46, "magnetic_order": "none", "formation_energy_with_spin_orbit_eV_per_atom": -1.512, "band_gap_with_spin_orbit_eV": 1.48, "least_direct_gap_with_spin_orbit_eV": 1.48, "dimensions_of_bonding": 3, "is_polar": false, "nearest_neighbours_Å": {"Ta–Se": 2.39, "Se–Se": 2.55, "Ba–Se": 3.3}, "neighbours": {"Ba1": "10 Se at 3.30 to 4.07 Å [1 more Se at 4.30 Å]", "Ba2": "11 Se at 3.30 to 4.09 Å [1 more Se at 4.44 Å]", "Ba3": "12 Se at 3.30 to 3.97 Å [distorted BaSe₁₂ anticuboctahedron]", "Ta1 and Ta2": "6 Se at 2.39 to 3.03 Å [TaSe₆ octahedron, uneven bonds, angles 58 to 106°]", "Se1 and Se8": "2 Ta (1 at 2.47 to 2.50 and 1 at 2.96 to 3.03 Å) and 4 Ba at 3.30 to 3.85 Å", "Se2": "1 Ta at 2.43 Å and 4 Ba (3 at 3.33 to 3.44 and 1 at 3.99 Å)", "Se3": "1 Ta at 2.52 Å, 1 Se at 2.84 Å (Ta–Se–Se 61°) and 3 Ba (1 at 3.30, 1 at 3.31 and 1 at 3.71 Å)", "Se4 and Se6": "1 Ta at 2.39 to 2.41 Å and 4 Ba (2 at 3.30 to 3.41 and 2 at 3.73 to 4.09 Å)", "Se5": "2 Se at 2.55 and 2.84 Å, 2 Ta at 2.70 and 2.73 Å and 4 Ba at 3.66 to 3.83 Å", "Se7": "1 Se at 2.55 Å, 1 Ta at 2.58 Å (Se–Se–Ta 64°) and 2 Ba at 3.30 and 3.33 Å", "Se9": "1 Ta at 2.43 Å and 4 Ba at 3.39 to 3.63 Å"}, "shortest_distances_of_other_pairs_Å": {"Ta–Ta": 3.57}, "lowest_mixture_of_other_formulas": [{"formula": "Ba3Ta2Se8", "space_group": "P2", "share_of_atoms": 0.796, "formation_energy_eV_per_atom": -1.608, "structure_is_by_analogy": true}, {"formula": "BaSe3", "space_group": "P-42_1m", "share_of_atoms": 0.122, "formation_energy_eV_per_atom": -1.266, "structure_is_from": "the Materials Project"}, {"formula": "TaSe3", "space_group": "P2_1/m", "share_of_atoms": 0.082, "formation_energy_eV_per_atom": -0.762, "structure_is_from": "the Materials Project"}], "energy_above_that_mixture_meV_per_atom": -15}, "measured": ["Measured at an unlisted temperature: a = 7.358 Å, b = 12.374 Å, c = 17.593 Å and β = 97.36° (Chung and Lee, Inorganic Chemistry, 2013; COD 4337480). The relaxed volume is 0.3% larger. In the measured cell, the relaxed fractional coordinates put every atom within 0.10 Å of its measured place. One Se atom's nearest Se in the measured crystal lies at 2.95 Å, and in the relaxed one those two lie 2.84 Å apart. Either the calculation or the measurement may be at fault, since published coordinates are often much less sure than the cell.", "Measured: band gap 1.6 eV (monoclinic Ba3TM2Se9 type, powder, 298 K, UV-vis diffuse reflectance).", "Measured: volume 28.37 Å³/atom (273 K, diffraction)."], "structure": {"cell": {"a": 7.366, "b": 12.394, "c": 17.605, "beta": 97.38}, "sites": [["Ba", "4e", 0.2381, 0.0871, 0.0848], ["Ba", "4e", 0.2475, 0.0638, 0.4175], ["Ba", "4e", 0.2505, 0.7477, 0.7472], ["Ta", "4e", 0.2163, 0.0624, 0.8508], ["Ta", "4e", 0.2757, 0.0682, 0.6527], ["Se", "4e", -0.0006, 0.0232, 0.2501], ["Se", "4e", 0.0073, 0.652, 0.5808], ["Se", "4e", 0.0084, 0.1932, 0.6175], ["Se", "4e", 0.195, 0.5841, 0.0703], ["Se", "4e", 0.2467, 0.2304, 0.7553], ["Se", "4e", 0.3185, 0.5787, 0.4385], ["Se", "4e", 0.4624, 0.21, 0.8798], ["Se", "4e", 0.4954, 0.5136, 0.2566], ["Se", "4e", 0.4897, 0.1611, 0.5816]], "relaxed_in": "r²SCAN+rVV10", "before_relaxation": {"source": "a measured one from the Crystallography Open Database", "space_group": "P2_1/c", "cell": {"a": 7.358, "b": 12.374, "c": 17.593, "beta": 97.36}, "sites": [["Ba", "4e", 0.2377, 0.0887, 0.084], ["Ba", "4e", 0.2449, 0.0703, 0.4203], ["Ba", "4e", 0.246, 0.7416, 0.7472], ["Ta", "4e", 0.2196, 0.0565, 0.8505], ["Ta", "4e", 0.2747, 0.0656, 0.6539], ["Se", "4e", 0.0017, 0.025, 0.2511], ["Se", "4e", 0.0022, 0.6521, 0.582], ["Se", "4e", 0.0106, 0.1902, 0.6153], ["Se", "4e", 0.2022, 0.5868, 0.0711], ["Se", "4e", 0.256, 0.2295, 0.7588], ["Se", "4e", 0.3127, 0.5838, 0.4398], ["Se", "4e", 0.4675, 0.2045, 0.8821], ["Se", "4e", 0.4916, 0.5177, 0.2596], ["Se", "4e", 0.4952, 0.1578, 0.585]]}}, "notes_on_the_results": {"notes": ["DFT reaches this structure both by itself and after a learned potential has taken the relaxation's first steps. No distortion of lower symmetry was looked for, except any that an order of spins or orbitals brings, so the crystal may be unstable against one.", "Through its 10 Se, Ba1 shares faces with 5 Ba and 2 Ta, edges with 2 Ba and 2 Ta, and corners with 7 Ba and 3 Ta. Through its 11 Se, Ba2 shares faces with 5 Ba and 3 Ta, edges with 2 Ba and 1 Ta, and corners with 7 Ba and 3 Ta. Through its 12 Se, Ba3 shares faces with 6 Ba and 6 Ta, and corners with 10 Ba. Through its 6 Se, Ta1 shares faces with 5 Ba and 1 Ta, edges with 2 Ba, and corners with 3 Ba. Through its 6 Se, Ta2 shares faces with 6 Ba and 1 Ta, an edge with 1 Ba, and corners with 3 Ba.", "The relaxed crystal is itself among the listed phases, one from the Materials Project, and the Materials Project or the COD lists a sample in its space group.", "No moments survive from a start with parallel spins.", "The band gap is direct, at Γ."]}, "run_times": {"relaxation_and_ground_state": ["The learned potential PET-MAD, first guess at the structure, which DFT may not use (56 atoms): 14 s on 4 vCPUs (AMD EPYC).", "r²SCAN+rVV10 single point, 3 runs (56 atoms): from 46 s (4 k-points) to 2.0 min (6 k-points, spin-polarised) on 4 vCPUs (Intel Xeon), summing to 4.5 min.", "r²SCAN+rVV10 single point (56 atoms, 30 k-points): 39 s on 16 vCPUs (AMD EPYC).", "r²SCAN+rVV10 relaxation, 2 runs (56 atoms): 68 s (6 k-points, 12 steps) and 69 s (4 k-points, 8 steps) on 16 vCPUs.", "r²SCAN+rVV10 single point with band energies (56 atoms, 6 k-points, bands at 33 k-points): 5 s on one H100 GPU.", "r²SCAN+rVV10 single point with band energies, 2 runs (56 atoms, 6 k-points): 29 s (bands at 5 k-points) and 36 s (bands at 11 k-points) on 16 vCPUs.", "r²SCAN+rVV10+SOC single point with band energies (56 atoms, 4 k-points, bands at 13 k-points): 2.1 min on 16 vCPUs (AMD EPYC).", "Together these used 1.9 vCPU-hours and 5 s of an H100."]}}